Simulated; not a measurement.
{"formula": "Ba2IrO4", "space_group": "I4/mmm", "property": "core-level shift in X-ray photoemission", "of": {"line": "Ir 4f", "reference": "iridium, in space group 225"}, "method": {"name": "r²SCAN without spin–orbit coupling, with a core electron lifted to the Fermi level on one atom in a supercell of 56 atoms, and the valence electrons relaxed (ΔSCF). Our own script subtracts the reference crystal's result", "program": "VASP 6.6.1", "known_error": "Our only tests on magnets were ten lines of Fe, Co, Ni, NiO, Co₃Sn₂S₂, CuBi₂O₄ and VN (to which r²SCAN gives moments), of which divalent Cu's lay 1.5 eV below the measured one, and the others from 0.7 below to 0.4 above, while in ionic oxides without moments most lines were about 1 eV too high."}, "notes": ["A positive shift is a higher binding energy than the reference's. The initial-state part is from the level's depth in the ground state, and the screening part is positive where the hole is screened less well than in the reference. Satellites, vibrations and surfaces are left out.", "The level's depth is from the crystal's own cell, and the screening part from two runs of the supercell with the same settings, with the hole and without. There the hole's atom is a species of its own, and the others may have softer PAW files.", "The reference was calculated at its measured structure.", "The remaining notes are on the crystal's structure and ground state.", "Without a U, r²SCAN can turn an insulating oxide or halide with moments into a metal.", "The magnetic orders were compared without spin–orbit coupling, which is strong on Ir, and can change which is lowest.", "r²SCAN can give a metal moments that are too large, or that the real one lacks, and can choose the wrong order."], "caution": "Some of these results are doubtful; see the notes after them.", "structure": {"cell": {"a": 4.011, "c": 13.372}, "sites": [["Ba", "4e", 0, 0, 0.3546], ["Ir", "2a", 0, 0, 0], ["O", "4c", 0, 0.5, 0], ["O", "4e", 0, 0, 0.1544]], "relaxed_in": "r²SCAN", "starting_structure": "a calculated one from the Materials Project"}, "values": {"binding_energy_from_the_fermi_level_eV": 61.44, "binding_energy_shift_eV": 0.64, "initial_state_part_eV": 0.62, "screening_part_eV": 0.02, "counted_from": "the Fermi level", "reference_counted_from": "the Fermi level"}, "ground_state": {"method": "r²SCAN", "program": "our DFT code", "energy_above_hull_meV_per_atom": 14, "magnetic_order": "ferromagnetic", "kind_of_order_is_decided_in_this_method": false}, "notes_on_the_results": {"notes": ["The spins were started in the crystal's ferromagnetic order. The reference, iridium, is calculated with no moments allowed, so any shift includes what the moments themselves do. The calculated moment on Ir, if it is real, would split the line into a multiplet. That is left out, since the level is averaged over both spins, so a spectrum's tallest peak may lie elsewhere.", "A magnetic oxide or halide that has no gap here may be a false metal, whose orbitals can rearrange throughout the supercell once the hole lowers the symmetry, and so make the hole too cheap. A cell of 28 atoms gives the same cost within 0.1 eV, which shows no sign of such a rearrangement. It doesn't tell whether the real crystal has a gap.", "The remaining notes are on the crystal's structure and ground state.", "The magnetic order is undecided, since the lowest states are too close to rank with confidence.", "Spin–orbit coupling takes the ground state's largest spin moment from 0.41 to 0.21 μB."]}, "run_times": {"this_property": ["VASP, r²SCAN ground state with its core levels, 2 runs: 13 s (1 atom, 24×24×24 k-mesh) and 2.4 min (7 atoms, 800 k-points, spin-polarised) on 16 vCPUs (AMD EPYC).", "VASP, r²SCAN ΔSCF core-level binding energy from a ground state and a core-hole run, 3 runs: from 4.0 min (27 atoms, 4×4×4 k-mesh) to 18 min (56 atoms, 32 k-points, spin-polarised) on 16 vCPUs, summing to 38 min.", "Together these used 11 vCPU-hours.", "Its runs, timed or not, include those on its reference."]}}